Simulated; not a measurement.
{"formula": "TlAgV2O6", "space_group": "C2/c", "property": "lattice thermal conductivity", "of": {"temperature_K": 600}, "method": {"name": "the phonons' Boltzmann equation with three-phonon, four-phonon and isotope scattering, and wave-like tunnelling between branches, on forces from r²SCAN", "program": "The DFT code, phono3py 4.13 and FourPhonon 1.3, with our own scripts for the force constants", "known_error": "In our tests near 300 K, some in PBEsol, crystals that were too anharmonic for this method or had imaginary modes came out at 0.3 to 4 times the measured value."}, "notes": ["Wavevectors q are in the reciprocal axes of the conventional cell.", "The vibrations are calculated without spin–orbit coupling, which can shift them with such heavy atoms.", "The remaining notes are on the crystal's structure and ground state.", "r²SCAN puts Cu's and Ag's filled d levels too high, so such a compound's gap is typically 0.8 to 1.5 eV too narrow, and can close."], "caution": "Some of these results are doubtful; see the notes after them.", "structure": {"cell": {"a": 10.743, "b": 10.184, "c": 5.839, "beta": 103.48}, "sites": [["Tl", "4e", 0, 0.2142, 0.25], ["Ag", "4e", 0, 0.6063, 0.25], ["V", "8f", 0.2139, 0.0822, 0.7834], ["O", "8f", 0.127, 0.4234, 0.1501], ["O", "8f", 0.1553, 0.0115, 0.0198], ["O", "8f", 0.1628, 0.2339, 0.7308]], "relaxed_in": "r²SCAN", "starting_structure": "a measured one from the Crystallography Open Database"}, "values": {"conductivity_W_per_m_K": null}, "ground_state": {"method": "r²SCAN", "program": "dft", "energy_above_hull_meV_per_atom": 0, "magnetic_order": "none"}, "notes_on_the_results": {"notes": ["The conductivity isn't settled, since at 600 K the calculated widths of its phonons are on average 21.4% of their frequencies, counting none as over 100%, and we trust this perturbation theory only up to 8%. Without four-phonon scattering, whose calculated rates are unsure once they are so high, the mean width would be 11.3%. The fitted force constants give no imaginary phonon.", "The solution itself came to 0.76 W/(m K), as a mean over directions. That and the figures below may be far off, and count as no values. In our tests, crystals that were too anharmonic mostly came out at 0.4 to 0.9 times their measured conductivities, but CuI at 4 times. The force constants were fitted to the forces in 70 randomly displaced supercells, with Born charges found by perturbation theory with r²SCAN.", "By direction, the solution came to 0.66 W/(m K) along a, 0.67 along b and 0.95 along c.", "The heat capacity is 2.45 MJ/(m³ K). In displacements as large as classical thermal motion's, the cubic forces are 24% of the harmonic ones. The strongest bonds set that figure, which says little of a loosely held atom. Over all the modes, most of which carry little heat, the phonons' widths are on average 21.4% of their frequencies, and would be 11.3% without four-phonon scattering. Four-phonon collisions make 48% of the scattering of those that carry the heat.", "Half of the heat is carried by phonons below 271 cm⁻¹, and nine tenths below 782, in a spectrum that reaches 963 and whose widest gap runs from 366 to 484. Half is carried by free paths of over 0.58 nm, in modes that hold 5.3% of the heat capacity. Half is carried by phonons that are faster than 1.8 km/s, and half by those that live longer than 0.22 ps. These medians follow whichever modes still carry the heat, so more scattering can raise them.", "By frequency, in steps of 100 cm⁻¹ from zero, the shares of the heat are 36, 11, 8, 4, 0, 5, 5, 24 and 6%, with 2% above 900. By branch, counted from the lowest at each wavevector, the first 6 carry 9, 8, 4, 2, 3 and 1%, and the other 54 together 73%.", "These are the 8 modes with the largest shares of the heat on this mesh of 350 wavevectors, each with its number of equivalent wavevectors, its frequency, speed and lifetime, and their joint share: branch 50 at q = (1/5, 0, −1/7), ×2, 782 cm⁻¹, 16 km/s, 0.27 ps, 1.7%; branch 52 at q = (0, 0, 1/7), ×2, 814 cm⁻¹, 15 km/s, 0.27 ps, 1.5%; branch 50 at q = (1/5, 1/5, −1/7), ×4, 735 cm⁻¹, 11 km/s, 0.24 ps, 1.5%; branch 2 at q = (1/5, 1/5, 0), ×4, 14 cm⁻¹, 1.8 km/s, 4.9 ps, 1.3%; branch 1 at q = (0, 0, 1/7), ×2, 9 cm⁻¹, 1.3 km/s, 9.9 ps, 1.1%; branch 50 at q = (0, 1/5, 1/7), ×4, 742 cm⁻¹, 11 km/s, 0.18 ps, 1.1%; branch 3 at q = (1/5, 0, 0), ×2, 19 cm⁻¹, 2.8 km/s, 2.5 ps, 0.9%; branch 1 at q = (1/5, 1/5, 0), ×4, 9 cm⁻¹, 1.2 km/s, 6.4 ps, 0.7%. The modes nearest Γ also stand for the longer waves that the mesh misses, so their shares, and those of the lowest frequencies, depend on the mesh. The four-phonon rates are sampled at random, so the lifetime and share of a mode that is scattered mostly that way can be far off.", "It would be 40% higher without four-phonon scattering, the same with one isotope of each element, and the same by relaxation times, which treat every collision as resisting the flow. Tunnelling between modes gives 65% of it, or 0.49 W/(m K), which is left out of the shares of the heat above. In grains of 100 nm, whose walls scatter every phonon, it is 0.75 W/(m K), or 99% as much. That includes 0.49 W/(m K) of tunnelling, which was calculated again with the walls' scattering added to the modes' widths. Of the heat in those grains, tunnelling aside, half is carried below 274 cm⁻¹ and nine tenths below 782, and the lowest three branches carry 21%. With tunnelling, the conductivity within such a grain is 0.65 W/(m K) along a, 0.67 along b and 0.95 along c. Tunnelling isn't calculated again for the mean values without four-phonon scattering and with one isotope of each element, but is held at 0.49 W/(m K).", "By the fitted force constants, the lowest optical mode at Γ is 24 cm⁻¹, with 73% of its kinetic energy on Tl and 12% on V; and the lowest mode of the waves that double the cell, at q = (1/2, 1/2, 0), is 24 cm⁻¹, with 58% of its kinetic energy on Tl, 15% on Ag, 14% on V and 12% on O. Under 40 cm⁻¹ the fit can be off by tens of cm⁻¹, and can hide a weak instability. A mode can be low because its atoms are heavy, so these shares needn't show which atom is held most loosely.", "At 600 K its phonons are strongly damped. Heat then also shifts their frequencies, which is left out, and can change the value by a third or more.", "A separate calculation of its harmonic spectrum, by frozen waves, found no imaginary mode at its own wavevectors."]}, "run_times": {"this_property": ["Drawing of randomly displaced supercells: 2 s on 4 vCPUs (AMD EPYC).", "r²SCAN single point, 64 runs: from 8 s (80 atoms, 4 k-points) to 37 s (100 atoms, 6 k-points) on 16 vCPUs (AMD EPYC), summing to 17 min.", "r²SCAN single point, 10 runs: from 22 s (80 atoms, 2 k-points) to 33 s (60 atoms, 4 k-points) on 4 vCPUs (AMD EPYC), summing to 5.1 min.", "r²SCAN DFPT permittivity and Born charges with their ground state (20 atoms, 48 k-points, further k-points of its own for the field's response): 19 s on 16 vCPUs (AMD EPYC).", "phono3py and FourPhonon, phonon Boltzmann transport with three-phonon scattering and randomly sampled four-phonon processes, after a fit of force constants to given forces (20 atoms, 350 three-phonon q-points): 6.3 min on 16 vCPUs (AMD EPYC).", "Together these used 6.6 vCPU-hours."]}}